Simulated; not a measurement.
{"material": "amorphous SiO₂/largely crystalline HfO₂ with an oxide layer of 75% Ta and 25% Mo", "family": "dipole layers between amorphous silica and largely crystalline hafnia", "design": {"dopant": "Mo", "codopant": "Ta", "share": 75}, "added_cations_1e14_per_cm2": {"Mo": 1.81, "Ta": 5.44}, "method": "Learned potentials made this structure. NEP89 quenched the two films, and PET-MAD relaxed them, and then, with every mass set to 25 u, melted the middle of the stack at 5000 K, held it at 3200 K for 4.5 ps, cooled it to 1400 K in 9 ps and then to 100 K, and relaxed it. r²SCAN at 500 eV (PAW, Γ point, dipole correction) then relaxed it for up to 12 steps, towards 0.12 eV/Å. Atoms tagged 0 stayed where the potentials put them, and those tagged 2 moved as one body. The undoped stacks' and crystalline oxides' values were calculated beforehand in the DFT code, with the same PAW files. A threshold shift is the vacuum step of a blank, which is the same stack with a layer of HfO₂, less this stack's.", "check_against_measurements": "This method missed its check: for six elements, differences between mean shifts were 0.32 V off, where 0.25 was allowed and predicting no change gives 0.44. That supports a large change's direction, and not its size. The other quantities are unchecked. No measured shift was compared for Mo.", "limits": "There is no silicon channel, gate metal or fixed charge, and the layer was put at the interface by hand. The potentials have no explicit long-range electrostatics. PET-MAD's energies favour large dipoles more than r²SCAN's do, so it probably exaggerates differences between layers. The slab's free faces can set its gap. The melt's height is fixed by an assumed volume for each oxide, which the added thickness mostly repeats.", "note": "This is one small glass. Its step scatters from glass to glass by 0.6 to 1.2 V, depending on the layer, so only the mean of many is a prediction. A state's shares are as the DFT code divides it among the atoms, and another division would give other shares.", "zero_of_the_shifts": "The blank only adds HfO₂ to HfO₂, which should shift nothing, yet its vacuum step lies 0.26 ± 0.05 V from that of the stack with no layer, for an unknown cause. So the zero of these shifts is unsure by about that much, and those from the blank were mostly more negative than the measured ones.", "threshold_shift_of_all_cells_V": {"mean": -0.332, "standard_error": 0.071, "cells": 123, "mean_from_the_stack_with_no_layer": -0.061}, "r2SCAN": {"vacuum_step_hafnia_less_silica_eV": -1.544, "slab_gap_eV": 2.87, "highest_filled_state_shares": {"O": 0.95, "Si": 0.0, "Hf": 0.03, "Ta": 0.01, "Mo": 0.01}, "lowest_empty_state_shares": {"O": 0.41, "Si": 0.02, "Hf": 0.01, "Ta": 0.01, "Mo": 0.56}, "threshold_shift_V": -0.285, "largest_force_left_eV_per_angstrom": 0.095, "dopants": {"Mo": {"effective_coordination_number": 4.24, "oxygen_bond_angstrom": 1.798, "share_of_its_oxygens_on_Si": 0.22, "share_of_its_oxygens_on_Hf": 0.33}, "Ta": {"effective_coordination_number": 4.83, "oxygen_bond_angstrom": 1.921, "share_of_its_oxygens_on_Si": 0.19, "share_of_its_oxygens_on_Hf": 0.56}}, "Si_O_Si_bridges": 44, "oxygens_on_one_Si": 8, "O_O_bonds": 0}, "structure_from_the_learned_potentials": {"cell_angstrom": [10.5, 10.5, 30.0], "elements": "O O Si O O Si O O O O Si Si O Si O O Si Si Si O Si O O O Si Si O O O O Si Si O O O O Si O O O O O Si O Si Si O Si O O O O Si O O O O O O O O Si O Si Si Si O O Si O O O O O Hf O O O O O O Hf Hf Hf Hf O Hf Hf O O O O O O O Hf O Hf O O O O O O Hf O Hf Hf O O Hf O Hf O O O O O Hf Hf Hf O O Hf O O O Hf O O O Hf Hf O O Hf O O O O Hf Hf O O Ta O O O O O Mo O O O O O O Ta O O O Ta O O Ta O Ta O Ta O O Mo O", "tags": "10011100110111100111001010010100011010000001010000110001011001111111010121122121211112211111222221211221122211222122111111112222111221221211222211111111111111111111111111111", "positions_angstrom": [[8.76, 7.295, 11.912], [4.109, 6.675, 7.453], [1.584, 4.051, 7.976], [3.621, 6.052, 13.415], [8.474, 5.208, 13.459], [2.052, 3.264, 10.759], [2.352, 7.379, 5.7], [8.678, 5.124, 7.593], [4.197, 10.243, 10.297], [9.025, 1.152, 10.251], [1.629, 8.667, 6.42], [7.716, 6.116, 12.399], [9.595, 7.833, 19.099], [1.37, 9.019, 9.541], [4.707, 5.708, 11.11], [1.655, 8.47, 8.046], [7.398, 9.168, 8.509], [9.665, 8.614, 11.723], [4.797, 6.627, 12.436], [6.694, 1.022, 11.591], [3.836, 0.393, 6.278], [2.869, 3.189, 7.508], [8.949, 3.606, 9.718], [0.127, 3.354, 7.812], [2.414, 4.958, 13.498], [7.943, 5.652, 6.229], [7.91, 9.407, 5.409], [10.424, 8.768, 10.281], [6.96, 10.434, 7.589], [2.847, 9.987, 12.543], [5.672, 6.67, 7.873], [6.789, 10.482, 5.968], [5.194, 10.15, 5.728], [3.102, 2.155, 10.16], [4.588, 8.178, 12.035], [5.534, 3.272, 6.634], [7.972, 0.236, 11.049], [0.074, 8.82, 5.932], [6.182, 8.06, 8.568], [6.534, 6.389, 6.541], [7.602, 4.289, 5.357], [2.514, 9.981, 6.026], [3.943, 3.288, 6.279], [1.755, 0.1, 9.393], [9.007, 8.393, 6.135], [3.545, 9.171, 11.338], [3.984, 0.674, 7.883], [2.973, 6.073, 6.447], [8.116, 2.613, 7.26], [3.692, 1.853, 5.524], [0.63, 2.546, 10.978], [1.842, 4.351, 9.571], [9.042, 3.619, 8.108], [3.614, 4.779, 5.624], [7.008, 1.477, 5.324], [5.625, 3.28, 10.673], [8.846, 6.849, 5.582], [2.45, 3.972, 12.193], [7.302, 5.338, 11.038], [8.65, 8.45, 7.733], [5.913, 5.393, 8.841], [3.272, 0.733, 9.374], [8.927, 2.759, 12.306], [9.53, 2.576, 10.839], [5.75, 2.286, 12.001], [5.899, 4.875, 10.385], [8.763, 6.0, 17.045], [6.415, 3.215, 13.137], [7.038, 2.917, 6.094], [7.569, 9.555, 10.03], [1.665, 5.462, 7.198], [8.813, 9.913, 12.17], [0.52, 6.167, 24.67], [9.2, 7.539, 15.072], [2.819, 4.566, 20.547], [8.16, 7.908, 22.661], [5.44, 0.913, 22.856], [1.163, 5.87, 17.671], [8.205, 2.656, 24.616], [9.422, 9.653, 20.964], [0.515, 2.667, 24.675], [2.946, 8.04, 20.524], [0.066, 5.988, 19.329], [8.483, 0.697, 16.649], [2.721, 4.915, 17.033], [0.513, 9.67, 24.676], [6.912, 4.408, 24.243], [7.983, 7.939, 20.509], [1.346, 7.776, 15.473], [4.513, 9.818, 17.267], [6.552, 4.681, 18.558], [1.178, 1.201, 19.522], [8.16, 4.405, 22.658], [8.204, 9.653, 24.621], [5.439, 4.413, 22.853], [1.662, 7.918, 24.247], [0.19, 0.915, 22.859], [10.305, 2.663, 19.038], [2.91, 7.924, 22.66], [3.483, 2.637, 20.966], [4.044, 7.793, 18.866], [8.16, 0.904, 22.663], [5.439, 7.916, 22.855], [10.469, 1.066, 16.066], [5.409, 6.317, 19.218], [0.188, 7.917, 22.86], [4.324, 2.663, 23.142], [6.911, 7.908, 24.246], [1.047, 4.077, 19.866], [6.539, 1.457, 17.553], [1.66, 0.918, 24.25], [8.209, 6.152, 24.616], [9.576, 2.662, 23.144], [3.784, 4.92, 18.797], [5.763, 2.661, 24.67], [2.956, 9.669, 24.62], [9.128, 4.468, 19.105], [3.891, 0.972, 18.944], [7.766, 4.333, 20.623], [0.088, 9.797, 19.193], [8.388, 8.061, 17.126], [7.197, 4.104, 15.606], [6.744, 6.165, 20.748], [7.832, 0.877, 20.609], [2.911, 4.416, 22.657], [2.961, 6.168, 24.611], [2.958, 2.671, 24.619], [9.578, 6.162, 23.144], [2.045, 1.678, 14.333], [4.156, 6.206, 21.002], [9.689, 9.548, 17.333], [9.574, 9.664, 23.147], [6.909, 0.908, 24.247], [1.655, 9.58, 20.568], [5.767, 6.161, 24.667], [4.328, 6.164, 23.138], [9.308, 6.135, 21.055], [0.19, 4.412, 22.859], [1.643, 6.478, 20.462], [10.01, 3.552, 14.798], [1.665, 4.415, 24.245], [4.323, 9.665, 23.146], [5.762, 9.661, 24.674], [2.91, 0.922, 22.664], [3.441, 0.541, 14.009], [0.334, 8.498, 12.91], [3.069, 9.57, 15.228], [4.051, 9.789, 21.053], [8.076, 1.625, 14.905], [9.097, 0.846, 18.957], [0.24, 7.306, 14.291], [1.751, 8.983, 18.029], [8.952, 2.772, 17.38], [4.046, 2.797, 17.083], [4.8, 1.009, 15.353], [6.799, 2.598, 20.553], [6.988, 7.572, 18.608], [8.123, 3.29, 13.993], [1.251, 3.227, 17.298], [4.452, 1.612, 12.713], [2.439, 8.303, 10.532], [3.158, 8.548, 16.902], [6.296, 6.622, 13.052], [3.571, 6.694, 16.537], [0.834, 2.575, 15.566], [7.389, 9.536, 16.351], [7.914, 4.387, 17.263], [0.955, 5.782, 13.504], [2.908, 0.798, 20.469], [6.91, 9.644, 20.505], [9.364, 2.632, 20.948], [4.834, 1.225, 17.186], [2.382, 4.272, 14.996]]}, "structure_after_r2SCAN": {"cell_angstrom": [10.5, 10.5, 30.0], "elements": "O O Si O O Si O O O O Si Si O Si O O Si Si Si O Si O O O Si Si O O O O Si Si O O O O Si O O O O O Si O Si Si O Si O O O O Si O O O O O O O O Si O Si Si Si O O Si O O O O O Hf O O O O O O Hf Hf Hf Hf O Hf Hf O O O O O O O Hf O Hf O O O O O O Hf O Hf Hf O O Hf O Hf O O O O O Hf Hf Hf O O Hf O O O Hf O O O Hf Hf O O Hf O O O O Hf Hf O O Ta O O O O O Mo O O O O O O Ta O O O Ta O O Ta O Ta O Ta O O Mo O", "tags": "10011100110111100111001010010100011010000001010000110001011001111111010121122121211112211111222221211221122211222122111111112222111221221211222211111111111111111111111111111", "positions_angstrom": [[8.994, 7.362, 11.898], [4.109, 6.675, 7.453], [1.584, 4.051, 7.976], [3.84, 6.197, 13.374], [8.727, 5.25, 13.328], [2.195, 3.33, 10.728], [2.352, 7.379, 5.7], [8.678, 5.124, 7.593], [4.346, 10.317, 10.272], [9.242, 1.117, 10.175], [1.629, 8.667, 6.42], [7.941, 6.19, 12.328], [10.149, 8.009, 18.982], [1.502, 9.053, 9.537], [4.9, 5.707, 11.156], [1.655, 8.47, 8.046], [7.398, 9.168, 8.509], [9.874, 8.684, 11.708], [5.042, 6.712, 12.403], [6.934, 1.084, 11.547], [3.836, 0.393, 6.278], [2.869, 3.189, 7.508], [8.998, 3.578, 9.718], [0.127, 3.354, 7.812], [2.663, 5.074, 13.409], [7.943, 5.652, 6.229], [7.91, 9.407, 5.409], [10.558, 8.803, 10.243], [6.96, 10.434, 7.589], [3.121, 10.005, 12.569], [5.672, 6.67, 7.873], [6.789, 10.482, 5.968], [5.194, 10.15, 5.728], [3.249, 2.229, 10.133], [4.85, 8.232, 11.904], [5.534, 3.272, 6.634], [8.161, 0.244, 10.99], [0.074, 8.82, 5.932], [6.182, 8.06, 8.568], [6.534, 6.389, 6.541], [7.602, 4.289, 5.357], [2.514, 9.981, 6.026], [3.943, 3.288, 6.279], [1.868, 0.137, 9.434], [9.007, 8.393, 6.135], [3.741, 9.218, 11.304], [3.984, 0.674, 7.883], [2.973, 6.073, 6.447], [8.116, 2.613, 7.26], [3.692, 1.853, 5.524], [0.792, 2.577, 10.951], [1.896, 4.398, 9.548], [9.042, 3.619, 8.108], [3.614, 4.779, 5.624], [7.008, 1.477, 5.324], [5.88, 3.329, 10.652], [8.846, 6.849, 5.582], [2.65, 4.063, 12.129], [7.485, 5.475, 10.944], [8.65, 8.45, 7.733], [5.913, 5.393, 8.841], [3.371, 0.785, 9.389], [9.119, 2.727, 12.251], [9.696, 2.555, 10.778], [6.028, 2.357, 11.972], [6.076, 4.923, 10.374], [9.363, 6.15, 16.932], [6.671, 3.262, 13.142], [7.038, 2.917, 6.094], [7.656, 9.566, 10.016], [1.665, 5.462, 7.198], [8.988, 9.958, 12.142], [1.104, 6.391, 24.522], [9.551, 7.676, 14.96], [3.382, 4.78, 20.405], [8.745, 8.132, 22.513], [6.024, 1.137, 22.708], [1.759, 5.984, 17.543], [8.789, 2.88, 24.468], [10.002, 9.87, 20.828], [1.099, 2.891, 24.527], [3.506, 8.262, 20.363], [0.639, 6.176, 19.178], [8.962, 0.834, 16.579], [3.299, 5.014, 16.884], [1.097, 9.894, 24.528], [7.497, 4.632, 24.095], [8.547, 8.124, 20.376], [1.746, 7.9, 15.356], [5.031, 10.03, 17.184], [7.139, 4.85, 18.485], [1.724, 1.383, 19.394], [8.745, 4.629, 22.51], [8.789, 9.877, 24.474], [6.024, 4.637, 22.705], [2.247, 8.142, 24.099], [0.774, 1.139, 22.711], [10.884, 2.86, 18.886], [3.495, 8.148, 22.512], [4.056, 2.853, 20.835], [4.65, 7.97, 18.722], [8.745, 1.128, 22.515], [6.024, 8.14, 22.707], [10.899, 1.18, 15.904], [5.986, 6.473, 19.114], [0.772, 8.141, 22.712], [4.909, 2.887, 22.994], [7.495, 8.132, 24.098], [1.612, 4.266, 19.753], [7.032, 1.649, 17.423], [2.245, 1.142, 24.102], [8.794, 6.376, 24.468], [10.16, 2.886, 22.996], [4.357, 5.096, 18.668], [6.348, 2.885, 24.522], [3.54, 9.893, 24.472], [9.708, 4.651, 18.97], [4.375, 1.228, 18.782], [8.353, 4.524, 20.491], [0.643, 9.985, 19.082], [8.932, 8.215, 17.011], [7.62, 4.27, 15.563], [7.319, 6.362, 20.651], [8.411, 1.088, 20.472], [3.496, 4.64, 22.509], [3.545, 6.392, 24.463], [3.542, 2.895, 24.471], [10.162, 6.386, 22.996], [2.448, 1.765, 14.318], [4.73, 6.428, 20.86], [10.228, 9.699, 17.23], [10.158, 9.888, 23.0], [7.494, 1.132, 24.099], [2.211, 9.792, 20.472], [6.352, 6.385, 24.519], [4.912, 6.388, 22.99], [9.892, 6.33, 20.914], [0.774, 4.636, 22.711], [2.226, 6.687, 20.292], [10.374, 3.64, 14.626], [2.25, 4.639, 24.097], [4.908, 9.889, 22.998], [6.347, 9.885, 24.526], [3.495, 1.146, 22.516], [3.815, 0.616, 13.959], [0.614, 8.642, 12.812], [3.565, 9.636, 15.208], [4.622, 10.012, 20.886], [8.443, 1.733, 14.868], [9.656, 1.05, 18.81], [0.606, 7.454, 14.202], [2.324, 9.053, 17.999], [9.506, 2.96, 17.233], [4.534, 3.018, 16.913], [5.229, 1.152, 15.226], [7.37, 2.798, 20.445], [7.55, 7.717, 18.491], [8.427, 3.364, 13.927], [1.721, 3.352, 17.192], [4.703, 1.681, 12.612], [2.606, 8.363, 10.515], [3.746, 8.652, 16.868], [6.54, 6.7, 13.023], [4.14, 6.814, 16.408], [1.216, 2.733, 15.46], [7.892, 9.676, 16.277], [8.467, 4.56, 17.156], [1.212, 5.892, 13.42], [3.456, 1.015, 20.342], [7.507, 9.845, 20.346], [9.933, 2.837, 20.816], [5.324, 1.423, 17.047], [2.72, 4.384, 14.89]]}, "run_times": ["melt and quench of 2 cells with the learned potential PET-MAD, 64 runs (173 atoms): 2,261 to 5,002 s each on 4 vCPUs (AMD EPYC, Intel Xeon).", "r²SCAN relaxation, 128 runs (173 atoms): 143 to 1,154 s each on 16 vCPUs (AMD EPYC, Intel Xeon).", "HSE06 single point, 4 runs (173 atoms): 465 to 1,065 s each on 16 vCPUs (AMD EPYC, Intel Xeon)."]}